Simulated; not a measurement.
{"material": "Ag(001) on SiC(110) (zinc blende structure)", "family": "metal films on covalent crystals", "design": {"metal": "Ag(001)", "substrate": "SiC(110)"}, "interface": "Ag(001) on SiC(110) (zinc blende structure)", "metal_structure": "fcc", "model": "A clean film on a clean face, at 0 K. It is strained to a common cell with at least six of its atoms to a layer, and never to a smaller one or a multiple of that, even where the two lattices match, so it usually meets the face at many different sites. The work of adhesion is the work to part them, or twice the metal's surface energy if that is less. The contact angle follows from it by the Young–Dupré equation.", "method": "r²SCAN+rVV10 with PAW at 450 eV, in the DFT code. The learned potential PET-MAD searched for the face's reconstruction and the film's placing, and DFT relaxed the lowest that it found, with the ceramic's lower half held and the film's outer layers rigid. There is no dipole correction. Each material's crystal and surface energy, and an insulator's band edges, were calculated once beforehand, and aren't among this design's timed runs.", "check_against_measurements": {"summary": "This method failed its check. The work of adhesion was compared with published wetting, mostly read at second hand. Nearly all is of liquid drops, whose works were divided by 0.78, the median ratio of the liquids' measured tensions to the calculated surface energies. On 27 pairs, changes were 0.65 J/m² off, where 0.45 was allowed and predicting none gives 0.61, and the values were 0.7 J/m² too high on average, perhaps because the measured faces were oxidised. Changes of metal on one crystal were 0.44 off, against 0.70, and changes of crystal 0.92, against 0.36. The angle was not scored, and the height and the barrier are unchecked. Only six of the listed crystals were compared, and no film of Sb, Bi or a compound.", "properties": {}}, "warnings": ["A barrier below about 1 eV may be no barrier at all, since r²SCAN's Fermi level stops near its own conduction edge, which lies up to 0.8 eV below HSE06's."], "work_of_adhesion_J_per_m2": 1.77, "work_to_part_J_per_m2": 1.77, "work_to_part_before_sides_relax_J_per_m2": 2.24, "work_to_part_by_PET_MAD_J_per_m2": 1.46, "given_back_as_sides_relax_J_per_m2": {"film": 0.12, "ceramic": 0.35}, "contact_angle_degrees": 69, "metal_surface_energy_J_per_m2": 1.29, "ceramic_surface_energy_mean_of_both_faces_J_per_m2": 3.4, "first_layer_above_highest_ceramic_atom_angstrom": 2.07, "first_layer_to_nearest_ceramic_atom": {"Ag–C": {"least_angstrom": 2.24, "mean_angstrom": 2.57, "film_atoms": 10, "film_atoms_near_the_least": 7, "near_means_within_angstrom": 0.35}, "Ag–Si": {"least_angstrom": 2.47, "mean_angstrom": 2.68, "film_atoms": 10, "film_atoms_near_the_least": 8, "near_means_within_angstrom": 0.35}}, "in_the_top_angstrom_of_a_cell_of_the_bare_face": "1 C and 1 Si", "area_angstrom2": 80.3, "film_principal_strains": [0.013, -0.045], "angle_as_laid_between_film_shortest_in_plane_bond_and_face_shortest_repeat_degrees": 27.9, "k_mesh": [4, 2, 1], "electron_barrier_with_HSE06_edges_eV": 0.58, "ceramic_HSE06_gap_on_its_mesh_eV": 2.22, "barrier_range_over_the_middle_atoms_eV": 0.18, "barrier_definition": "The bulk's HSE06 conduction edge, lined up on the electrostatic potential at the slab's middle atoms, less the slab's r²SCAN+rVV10 Fermi level. The range is the span of those atoms' line-ups. That span is between single sites of a thin, relaxed slab, and isn't the mean's error. In 173 test designs the innermost atoms alone moved the mean by at most about 0.25 eV.", "bulk_HSE06_and_r2SCAN_edges_seconds_on_16_CPUs": 9, "structure_relaxed_by_PET_MAD": {"cell_angstrom": [[6.154, 0.0, 0.0], [0.0, 13.055, 0.0], [0.0, 0.0, 27.11]], "elements": ["C", "C", "C", "C", "C", "C", "Si", "Si", "Si", "Si", "Si", "Si", "C", "C", "C", "C", "C", "C", "Si", "Si", "Si", "Si", "Si", "Si", "C", "C", "C", "C", "C", "C", "Si", "Si", "Si", "Si", "Si", "Si", "C", "C", "C", "C", "C", "C", "Si", "Si", "Si", "Si", "Si", "Si", "C", "C", "C", "C", "C", "C", "Si", "Si", "Si", "Si", "Si", "Si", "C", "C", "C", "C", "C", "C", "Si", "Si", "Si", "Si", "Si", "Si", "Ag", "Ag", "Ag", "Ag", "Ag", "Ag", "Ag", "Ag", "Ag", "Ag", "Ag", "Ag", "Ag", "Ag", "Ag", "Ag", "Ag", "Ag", "Ag", "Ag", "Ag", "Ag", "Ag", "Ag", "Ag", "Ag", "Ag", "Ag", "Ag", "Ag", "Ag", "Ag", "Ag", "Ag", "Ag", "Ag", "Ag", "Ag", "Ag", "Ag"], "positions_angstrom": [[1.545, 3.303, 5.5], [1.545, 7.654, 5.5], [1.545, 12.006, 5.5], [4.622, 3.303, 5.5], [4.622, 7.654, 5.5], [4.622, 12.006, 5.5], [0.007, 12.856, 5.724], [0.007, 4.153, 5.724], [0.007, 8.504, 5.724], [3.084, 12.856, 5.724], [3.084, 4.153, 5.724], [3.084, 8.504, 5.724], [0.004, 1.123, 7.006], [0.004, 5.474, 7.006], [0.004, 9.826, 7.006], [3.081, 1.123, 7.006], [3.081, 5.474, 7.006], [3.081, 9.826, 7.006], [1.542, 2.186, 6.974], [1.542, 6.537, 6.974], [1.542, 10.889, 6.974], [4.62, 2.186, 6.974], [4.62, 6.537, 6.974], [4.62, 10.889, 6.974], [1.538, 3.264, 8.569], [1.538, 7.615, 8.569], [1.538, 11.967, 8.569], [4.616, 3.264, 8.569], [4.616, 7.615, 8.569], [4.616, 11.967, 8.569], [0.0, 0.0, 8.569], [0.0, 4.352, 8.569], [0.0, 8.703, 8.569], [3.077, 0.0, 8.569], [3.077, 4.352, 8.569], [3.077, 8.703, 8.569], [0.002, 1.082, 10.11], [-0.002, 5.442, 10.108], [-0.001, 9.79, 10.103], [3.078, 1.086, 10.112], [3.08, 5.438, 10.1], [3.076, 9.795, 10.107], [1.537, 2.173, 10.099], [1.538, 6.522, 10.093], [1.54, 10.875, 10.097], [4.619, 2.17, 10.098], [4.614, 6.524, 10.092], [4.619, 10.88, 10.106], [1.532, 3.292, 11.629], [1.531, 7.626, 11.643], [1.556, 11.972, 11.652], [4.628, 3.276, 11.662], [4.591, 7.633, 11.629], [4.628, 11.977, 11.668], [0.022, -0.013, 11.67], [-0.006, 4.36, 11.68], [-0.012, 8.693, 11.658], [3.092, -0.011, 11.676], [3.075, 4.338, 11.644], [3.063, 8.704, 11.661], [0.082, 1.112, 13.163], [-0.062, 5.51, 13.151], [-0.002, 9.796, 13.136], [3.104, 1.14, 13.132], [3.029, 5.412, 13.157], [3.082, 9.782, 13.182], [1.589, 2.154, 13.104], [1.508, 6.422, 13.059], [1.528, 10.775, 13.094], [4.669, 2.037, 13.053], [4.544, 6.459, 13.079], [4.622, 10.783, 13.127], [6.165, 15.712, 15.276], [3.584, 14.354, 15.371], [7.253, 12.946, 14.93], [5.024, 18.295, 15.315], [8.681, 17.029, 14.959], [6.17, 22.048, 15.22], [3.553, 21.098, 14.932], [7.445, 19.607, 15.523], [4.862, 24.855, 15.417], [8.568, 23.613, 15.465], [7.964, 15.083, 17.412], [5.53, 13.75, 17.431], [3.006, 12.487, 17.458], [6.785, 17.633, 17.459], [4.29, 16.34, 17.369], [8.0, 21.575, 17.455], [5.48, 20.316, 17.411], [3.135, 18.918, 17.43], [6.736, 24.199, 17.454], [4.305, 22.862, 17.444], [6.143, 15.705, 19.572], [3.681, 14.4, 19.572], [7.374, 13.094, 19.572], [4.912, 18.316, 19.572], [8.604, 17.011, 19.572], [6.143, 22.232, 19.572], [3.681, 20.927, 19.572], [7.374, 19.622, 19.572], [4.912, 24.844, 19.572], [8.604, 23.538, 19.572], [7.989, 15.052, 21.61], [5.527, 13.747, 21.61], [3.066, 12.441, 21.61], [6.758, 17.663, 21.61], [4.297, 16.358, 21.61], [7.989, 21.58, 21.61], [5.527, 20.274, 21.61], [3.066, 18.969, 21.61], [6.758, 24.191, 21.61], [4.297, 22.885, 21.61]]}, "structure_relaxed_by_DFT": {"cell_angstrom": [[6.154, 0.0, 0.0], [0.0, 13.055, 0.0], [0.0, 0.0, 27.11]], "elements": ["C", "C", "C", "C", "C", "C", "Si", "Si", "Si", "Si", "Si", "Si", "C", "C", "C", "C", "C", "C", "Si", "Si", "Si", "Si", "Si", "Si", "C", "C", "C", "C", "C", "C", "Si", "Si", "Si", "Si", "Si", "Si", "C", "C", "C", "C", "C", "C", "Si", "Si", "Si", "Si", "Si", "Si", "C", "C", "C", "C", "C", "C", "Si", "Si", "Si", "Si", "Si", "Si", "C", "C", "C", "C", "C", "C", "Si", "Si", "Si", "Si", "Si", "Si", "Ag", "Ag", "Ag", "Ag", "Ag", "Ag", "Ag", "Ag", "Ag", "Ag", "Ag", "Ag", "Ag", "Ag", "Ag", "Ag", "Ag", "Ag", "Ag", "Ag", "Ag", "Ag", "Ag", "Ag", "Ag", "Ag", "Ag", "Ag", "Ag", "Ag", "Ag", "Ag", "Ag", "Ag", "Ag", "Ag", "Ag", "Ag", "Ag", "Ag"], "positions_angstrom": [[1.545, 3.303, 5.5], [1.545, 7.654, 5.5], [1.545, 12.006, 5.5], [4.622, 3.303, 5.5], [4.622, 7.654, 5.5], [4.622, 12.006, 5.5], [0.007, 12.856, 5.724], [0.007, 4.153, 5.724], [0.007, 8.504, 5.724], [3.084, 12.856, 5.724], [3.084, 4.153, 5.724], [3.084, 8.504, 5.724], [0.004, 1.123, 7.006], [0.004, 5.474, 7.006], [0.004, 9.826, 7.006], [3.081, 1.123, 7.006], [3.081, 5.474, 7.006], [3.081, 9.826, 7.006], [1.542, 2.186, 6.974], [1.542, 6.537, 6.974], [1.542, 10.889, 6.974], [4.62, 2.186, 6.974], [4.62, 6.537, 6.974], [4.62, 10.889, 6.974], [1.538, 3.264, 8.569], [1.538, 7.615, 8.569], [1.538, 11.967, 8.569], [4.616, 3.264, 8.569], [4.616, 7.615, 8.569], [4.616, 11.967, 8.569], [0.0, 0.0, 8.569], [0.0, 4.352, 8.569], [0.0, 8.703, 8.569], [3.077, 0.0, 8.569], [3.077, 4.352, 8.569], [3.077, 8.703, 8.569], [0.001, 1.087, 10.104], [-0.002, 5.447, 10.103], [-0.001, 9.793, 10.099], [3.077, 1.091, 10.107], [3.081, 5.443, 10.092], [3.075, 9.798, 10.106], [1.536, 2.177, 10.1], [1.538, 6.525, 10.095], [1.539, 10.878, 10.098], [4.618, 2.172, 10.098], [4.613, 6.53, 10.094], [4.618, 10.882, 10.107], [1.534, 3.299, 11.619], [1.53, 7.628, 11.642], [1.554, 11.98, 11.644], [4.629, 3.279, 11.654], [4.589, 7.637, 11.625], [4.627, 11.985, 11.66], [0.021, -0.007, 11.664], [-0.005, 4.365, 11.673], [-0.015, 8.69, 11.653], [3.091, -0.006, 11.671], [3.077, 4.341, 11.637], [3.06, 8.706, 11.668], [0.088, 1.121, 13.145], [-0.063, 5.508, 13.141], [-0.007, 9.806, 13.11], [3.106, 1.145, 13.118], [3.034, 5.417, 13.135], [3.074, 9.802, 13.164], [1.596, 2.171, 13.108], [1.511, 6.414, 13.051], [1.518, 10.79, 13.093], [4.671, 2.048, 13.052], [4.547, 6.472, 13.086], [4.616, 10.784, 13.117], [6.181, 15.652, 15.276], [3.595, 14.395, 15.358], [7.333, 12.926, 14.917], [5.021, 18.184, 15.264], [8.595, 17.064, 14.953], [6.155, 22.184, 15.248], [3.64, 21.018, 15.025], [7.367, 19.69, 15.489], [4.888, 24.916, 15.372], [8.641, 23.568, 15.422], [7.973, 15.083, 17.373], [5.536, 13.753, 17.392], [3.019, 12.481, 17.39], [6.791, 17.636, 17.39], [4.29, 16.347, 17.324], [8.002, 21.586, 17.408], [5.466, 20.311, 17.355], [3.119, 18.93, 17.33], [6.758, 24.21, 17.366], [4.325, 22.879, 17.398], [6.143, 15.707, 19.476], [3.682, 14.401, 19.476], [7.374, 13.096, 19.476], [4.913, 18.318, 19.476], [8.605, 17.012, 19.476], [6.143, 22.234, 19.476], [3.682, 20.929, 19.476], [7.374, 19.623, 19.476], [4.913, 24.845, 19.476], [8.605, 23.54, 19.476], [7.99, 15.054, 21.514], [5.528, 13.748, 21.514], [3.066, 12.443, 21.514], [6.759, 17.665, 21.514], [4.297, 16.36, 21.514], [7.99, 21.582, 21.514], [5.528, 20.276, 21.514], [3.066, 18.97, 21.514], [6.759, 24.192, 21.514], [4.297, 22.887, 21.514]]}, "run_times": ["search of a film's placings with PET-MAD (112 atoms): 52 s on 16 vCPUs (Intel Xeon).", "r²SCAN+rVV10 relaxation of a slab, 5 runs (40 to 112 atoms): 39 to 186 s each on 16 vCPUs (AMD EPYC, Intel Xeon).", "r²SCAN+rVV10 levels of a slab (112 atoms): 66 s on 16 vCPUs (Intel Xeon)."]}